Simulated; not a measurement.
{"material": "amorphous SiO₂/largely crystalline HfO₂ with an oxide layer of 50% Ge and 50% Ra", "family": "dipole layers between amorphous silica and largely crystalline hafnia", "design": {"dopant": "Ra", "codopant": "Ge", "share": 50}, "added_cations_1e14_per_cm2": {"Ge": 3.63, "Ra": 3.63}, "method": "Learned potentials made this structure. NEP89 quenched the two films, and PET-MAD relaxed them, and then, with every mass set to 25 u, melted the middle of the stack at 5000 K, held it at 3200 K for 4.5 ps, cooled it to 1400 K in 9 ps and then to 100 K, and relaxed it. r²SCAN at 500 eV (PAW, Γ point, dipole correction) then relaxed it for up to 12 steps, towards 0.12 eV/Å. Atoms tagged 0 stayed where the potentials put them, and those tagged 2 moved as one body. The undoped stacks' and crystalline oxides' values were calculated beforehand in the DFT code, with the same PAW files. A threshold shift is the vacuum step of a blank, which is the same stack with a layer of HfO₂, less this stack's.", "check_against_measurements": "This method missed its check: for six elements, differences between mean shifts were 0.32 V off, where 0.25 was allowed and predicting no change gives 0.44. That supports a large change's direction, and not its size. The other quantities are unchecked. No measured shift was compared for Ge. No measured shift was compared for Ra.", "limits": "There is no silicon channel, gate metal or fixed charge, and the layer was put at the interface by hand. The potentials have no explicit long-range electrostatics. PET-MAD's energies favour large dipoles more than r²SCAN's do, so it probably exaggerates differences between layers. The slab's free faces can set its gap. The melt's height is fixed by an assumed volume for each oxide, which the added thickness mostly repeats.", "note": "This is one small glass. Its step scatters from glass to glass by 0.6 to 1.2 V, depending on the layer, so only the mean of many is a prediction. A state's shares are as the DFT code divides it among the atoms, and another division would give other shares.", "zero_of_the_shifts": "The blank only adds HfO₂ to HfO₂, which should shift nothing, yet its vacuum step lies 0.26 ± 0.05 V from that of the stack with no layer, for an unknown cause. So the zero of these shifts is unsure by about that much, and those from the blank were mostly more negative than the measured ones.", "threshold_shift_of_all_cells_V": {"mean": -0.895, "standard_error": 0.082, "cells": 118, "mean_from_the_stack_with_no_layer": -0.644}, "r2SCAN": {"vacuum_step_hafnia_less_silica_eV": -2.132, "slab_gap_eV": 3.318, "highest_filled_state_shares": {"Si": 0.05, "O": 0.92, "Hf": 0.0, "Ge": 0.0, "Ra": 0.03}, "lowest_empty_state_shares": {"Si": 0.0, "O": 0.41, "Hf": 0.58, "Ge": 0.01, "Ra": 0.0}, "threshold_shift_V": 0.714, "largest_force_left_eV_per_angstrom": 0.061, "dopants": {"Ge": {"effective_coordination_number": 3.96, "oxygen_bond_angstrom": 1.759, "share_of_its_oxygens_on_Si": 0.2, "share_of_its_oxygens_on_Hf": 0.73}, "Ra": {"effective_coordination_number": 5.2, "oxygen_bond_angstrom": 2.758, "share_of_its_oxygens_on_Si": 0.42, "share_of_its_oxygens_on_Hf": 0.62}}, "Si_O_Si_bridges": 45, "oxygens_on_one_Si": 7, "O_O_bonds": 0}, "structure_from_the_learned_potentials": {"cell_angstrom": [10.5, 10.5, 30.0], "elements": "Si O O Si Si Si Si O O Si Si O Si O O O O O O Si O O Si O O O O Si O Si O Si O O O O O O Si O O O Si O Si O Si Si O Si O Si Si O O Si O O O O O O O Si O Si O O O O O O O O O Hf Hf Hf O O O Hf O Hf O Hf O Hf Hf Hf O O O Hf O O Hf Hf O O Hf Hf O O O Hf O O Hf O O Hf O O O O O Hf Hf O O Hf O O Hf O O Hf Hf O O O O O O O O O O O Hf O O O Ge O O O O O O O O Ge Ra O Ra O Ra Ge Ge O O Ra", "tags": "00011000001101010111011001100101111101110100111110001101111001001010101012121222221222212211211211212121112211121121212211221222211121121121112211111111111111111111", "positions_angstrom": [[0.76, 0.581, 6.078], [4.452, 4.374, 8.244], [8.65, 3.185, 6.967], [4.688, 4.113, 12.21], [9.091, 4.592, 10.677], [4.683, 7.5, 6.777], [5.706, 1.906, 6.17], [0.191, 9.733, 6.784], [2.17, 0.05, 5.425], [8.631, 1.666, 6.378], [5.87, 8.455, 9.998], [4.468, 7.812, 10.542], [9.533, 9.768, 7.927], [2.577, 1.113, 12.077], [4.379, 6.017, 6.164], [10.296, 4.6, 11.882], [1.183, 1.844, 7.003], [2.468, 3.408, 10.962], [8.147, 3.322, 11.12], [7.852, 0.492, 13.57], [5.341, 3.475, 5.906], [5.666, 9.846, 9.192], [7.427, 3.241, 12.547], [3.704, 10.429, 7.68], [3.813, 7.754, 8.133], [4.707, 10.246, 12.43], [8.394, 5.977, 10.83], [9.352, 4.511, 7.571], [2.787, 3.875, 6.267], [0.131, 0.52, 12.528], [4.206, 8.718, 5.787], [10.032, 4.449, 13.457], [10.187, 9.69, 9.412], [8.6, 3.562, 13.707], [8.518, 0.838, 14.962], [6.879, 9.711, 13.81], [7.197, 1.58, 5.628], [6.629, 8.794, 11.44], [3.305, 4.298, 9.586], [6.264, 4.313, 12.745], [8.646, 0.603, 7.62], [4.64, 4.393, 10.634], [1.56, 3.396, 7.214], [2.054, 3.38, 8.76], [3.215, 7.389, 9.575], [9.702, 5.945, 14.098], [1.144, 9.803, 10.115], [4.159, 1.127, 11.784], [2.011, 8.478, 9.851], [7.62, 7.162, 7.926], [9.89, 1.242, 5.385], [4.726, 0.668, 8.71], [5.759, 9.085, 12.784], [4.654, 2.451, 12.532], [8.622, 8.436, 7.923], [1.743, 1.99, 10.924], [6.862, 7.345, 9.371], [4.356, 1.286, 10.162], [3.71, 4.811, 13.225], [9.582, 4.357, 9.167], [0.354, 4.46, 6.935], [1.703, 0.786, 9.765], [4.675, 0.869, 5.45], [4.265, 4.461, 6.619], [0.247, 1.863, 11.619], [3.661, 10.243, 6.055], [2.7, 5.875, 9.695], [8.454, 5.859, 7.342], [0.753, 9.728, 11.724], [5.608, 1.663, 7.787], [7.052, 1.702, 12.888], [6.298, 7.531, 7.039], [4.57, 10.06, 18.5], [6.573, 1.644, 24.613], [5.182, 8.733, 21.009], [5.135, 1.643, 23.087], [4.17, 3.574, 20.252], [10.39, 5.138, 23.083], [6.247, 10.392, 22.8], [9.018, 5.137, 24.551], [3.721, 6.898, 22.608], [10.385, 1.642, 23.084], [2.562, 4.742, 20.678], [5.132, 8.644, 23.093], [3.719, 10.396, 22.605], [7.72, 10.391, 24.185], [8.979, 3.383, 22.6], [2.284, 6.732, 20.731], [7.723, 6.89, 24.186], [7.724, 3.388, 24.183], [7.306, 6.812, 15.108], [0.371, 9.141, 15.751], [3.762, 8.648, 24.565], [0.63, 8.037, 17.506], [3.923, 6.797, 19.65], [8.973, 6.893, 22.601], [8.321, 0.015, 20.591], [0.92, 10.012, 19.892], [1.321, 8.643, 24.612], [10.327, 5.308, 21.039], [2.47, 6.893, 24.19], [7.446, 3.687, 20.846], [6.256, 3.391, 22.792], [7.698, 8.378, 20.16], [1.79, 9.671, 18.038], [3.944, 10.356, 20.424], [1.006, 3.39, 22.792], [6.579, 5.139, 24.613], [9.239, 2.606, 15.652], [9.034, 4.477, 16.38], [2.299, 1.008, 19.97], [2.472, 3.39, 24.186], [4.72, 5.708, 15.768], [0.788, 6.886, 19.272], [0.999, 6.892, 22.799], [7.477, 1.681, 21.166], [0.997, 10.394, 22.799], [6.064, 7.048, 20.188], [2.468, 10.394, 24.189], [9.014, 8.642, 24.556], [6.111, 3.2, 19.254], [4.182, 6.07, 17.734], [3.763, 1.643, 24.562], [3.728, 3.389, 22.604], [3.541, 9.378, 17.021], [6.248, 6.893, 22.802], [1.326, 5.14, 24.612], [10.384, 8.643, 23.085], [5.139, 5.14, 23.088], [9.904, 9.178, 18.625], [7.507, 2.397, 16.693], [5.997, 6.776, 18.225], [8.97, 10.393, 22.598], [5.453, 4.953, 20.983], [4.712, 1.693, 20.94], [6.574, 8.642, 24.615], [10.221, 8.705, 21.075], [5.095, 8.464, 16.026], [1.321, 1.646, 24.614], [7.58, 0.61, 18.766], [9.367, 6.969, 20.405], [7.739, 5.743, 20.36], [3.767, 5.141, 24.557], [9.013, 1.637, 24.558], [1.002, 0.245, 15.657], [2.766, 0.304, 15.786], [8.635, 3.25, 19.246], [10.106, 0.971, 20.534], [0.231, 1.585, 16.569], [2.413, 8.865, 20.672], [9.452, 7.102, 16.826], [9.053, 0.076, 12.559], [3.713, 4.222, 18.312], [7.377, 2.312, 18.394], [0.702, 3.308, 19.309], [5.231, 7.702, 13.43], [9.183, 7.803, 12.07], [0.424, 3.604, 14.477], [7.624, 9.204, 17.02], [8.796, 6.013, 15.666], [5.526, 7.054, 15.042], [2.707, 7.42, 17.128], [0.677, 0.787, 14.003], [3.032, 3.292, 14.96]]}, "structure_after_r2SCAN": {"cell_angstrom": [10.5, 10.5, 30.0], "elements": "Si O O Si Si Si Si O O Si Si O Si O O O O O O Si O O Si O O O O Si O Si O Si O O O O O O Si O O O Si O Si O Si Si O Si O Si Si O O Si O O O O O O O Si O Si O O O O O O O O O Hf Hf Hf O O O Hf O Hf O Hf O Hf Hf Hf O O O Hf O O Hf Hf O O Hf Hf O O O Hf O O Hf O O Hf O O O O O Hf Hf O O Hf O O Hf O O Hf Hf O O O O O O O O O O O Hf O O O Ge O O O O O O O O Ge Ra O Ra O Ra Ge Ge O O Ra", "tags": "00011000001101010111011001100101111101110100111110001101111001001010101012121222221222212211211211212121112211121121212211221222211121121121112211111111111111111111", "positions_angstrom": [[0.76, 0.581, 6.078], [4.452, 4.374, 8.244], [8.65, 3.185, 6.967], [4.728, 4.304, 12.2], [9.139, 4.718, 10.663], [4.683, 7.5, 6.777], [5.706, 1.906, 6.17], [0.191, 9.733, 6.784], [2.17, 0.05, 5.425], [8.631, 1.666, 6.378], [5.837, 8.464, 10.045], [4.426, 7.827, 10.562], [9.533, 9.768, 7.927], [2.632, 1.229, 12.004], [4.379, 6.017, 6.164], [10.31, 4.788, 11.91], [1.183, 1.844, 7.003], [2.545, 3.514, 10.926], [8.194, 3.462, 11.119], [7.961, 0.743, 13.602], [5.341, 3.475, 5.906], [5.637, 9.856, 9.233], [7.457, 3.409, 12.53], [3.704, 10.429, 7.68], [3.813, 7.754, 8.133], [4.813, 10.475, 12.482], [8.476, 6.121, 10.701], [9.352, 4.511, 7.571], [2.787, 3.875, 6.267], [0.285, 0.724, 12.551], [4.206, 8.718, 5.787], [9.964, 4.742, 13.475], [10.197, 9.744, 9.417], [8.615, 3.747, 13.694], [8.5, 1.234, 15.018], [7.05, 9.918, 13.794], [7.197, 1.58, 5.628], [6.572, 8.827, 11.495], [3.324, 4.373, 9.586], [6.31, 4.495, 12.708], [8.646, 0.603, 7.62], [4.661, 4.575, 10.624], [1.56, 3.396, 7.214], [2.054, 3.38, 8.76], [3.188, 7.433, 9.572], [9.501, 6.244, 14.002], [1.165, 9.894, 10.115], [4.217, 1.302, 11.773], [2.002, 8.545, 9.842], [7.62, 7.162, 7.926], [9.89, 1.242, 5.385], [4.726, 0.668, 8.71], [5.841, 9.309, 12.866], [4.666, 2.646, 12.521], [8.622, 8.436, 7.923], [1.81, 2.099, 10.826], [6.83, 7.393, 9.367], [4.405, 1.377, 10.139], [3.784, 5.04, 13.222], [9.582, 4.357, 9.167], [0.354, 4.46, 6.935], [1.736, 0.854, 9.708], [4.675, 0.869, 5.45], [4.265, 4.461, 6.619], [0.339, 2.02, 11.572], [3.661, 10.243, 6.055], [2.648, 5.924, 9.651], [8.454, 5.859, 7.342], [0.824, 9.888, 11.738], [5.608, 1.663, 7.787], [7.092, 1.868, 12.861], [6.298, 7.531, 7.039], [4.529, 10.677, 18.793], [6.802, 2.335, 24.971], [5.345, 9.427, 21.35], [5.364, 2.334, 23.445], [4.376, 4.242, 20.584], [10.62, 5.83, 23.441], [6.477, 11.083, 23.158], [9.247, 5.828, 24.909], [3.951, 7.59, 22.966], [10.614, 2.334, 23.442], [2.758, 5.326, 21.051], [5.362, 9.336, 23.451], [3.949, 11.087, 22.963], [7.95, 11.083, 24.543], [9.209, 4.074, 22.958], [2.346, 7.289, 21.049], [7.952, 7.582, 24.544], [7.953, 4.079, 24.541], [7.466, 7.515, 15.483], [0.275, 9.643, 16.064], [3.991, 9.339, 24.923], [0.788, 8.337, 17.645], [4.08, 7.373, 20.003], [9.202, 7.584, 22.959], [8.27, 0.638, 21.031], [1.02, 10.48, 20.058], [1.55, 9.334, 24.97], [10.67, 6.125, 21.381], [2.7, 7.584, 24.548], [7.633, 4.377, 21.138], [6.486, 4.082, 23.15], [7.842, 9.034, 20.684], [1.756, 10.112, 18.211], [4.022, 10.968, 20.737], [1.236, 4.082, 23.15], [6.808, 5.83, 24.971], [9.217, 2.995, 15.726], [8.585, 4.826, 16.281], [2.304, 1.512, 20.26], [2.702, 4.082, 24.544], [4.916, 6.291, 16.119], [1.122, 7.334, 19.446], [1.229, 7.584, 23.157], [7.606, 2.403, 21.608], [1.227, 11.085, 23.157], [6.217, 7.697, 20.55], [2.698, 11.085, 24.547], [9.243, 9.334, 24.914], [6.311, 3.85, 19.565], [4.376, 6.655, 18.088], [3.993, 2.334, 24.92], [3.958, 4.08, 22.962], [3.615, 9.918, 17.283], [6.478, 7.585, 23.16], [1.556, 5.831, 24.97], [10.614, 9.335, 23.443], [5.369, 5.831, 23.446], [9.898, 9.09, 18.912], [7.816, 2.523, 17.121], [6.179, 7.421, 18.599], [9.199, 11.085, 22.956], [5.685, 5.612, 21.331], [4.783, 2.346, 21.246], [6.803, 9.333, 24.973], [10.52, 9.248, 21.42], [5.248, 9.103, 16.303], [1.55, 2.337, 24.972], [7.401, 1.118, 19.278], [9.562, 7.695, 20.579], [7.971, 6.401, 20.668], [3.996, 5.833, 24.915], [9.243, 2.329, 24.916], [1.031, 0.665, 15.756], [2.792, 0.724, 15.965], [8.808, 3.797, 19.574], [10.047, 1.316, 20.482], [0.314, 2.072, 16.576], [2.568, 9.458, 20.948], [9.994, 7.138, 16.719], [9.209, 0.299, 12.68], [3.86, 4.819, 18.659], [7.54, 2.802, 18.794], [0.914, 3.896, 19.64], [5.26, 8.063, 13.714], [9.194, 8.048, 11.915], [0.362, 4.055, 14.612], [7.829, 9.915, 17.214], [8.836, 6.405, 15.674], [5.672, 7.65, 15.373], [2.902, 7.952, 17.364], [0.837, 1.034, 14.03], [3.033, 3.645, 15.02]]}, "run_times": ["melt and quench of 2 cells with the learned potential PET-MAD, 64 runs (164 atoms): 2,034 to 4,594 s each on 4 vCPUs (AMD EPYC, Intel Xeon).", "r²SCAN relaxation, 128 runs (164 atoms): 271 to 3,019 s each on 16 vCPUs (AMD EPYC, Intel Xeon).", "HSE06 single point, 4 runs (164 atoms): 438 to 837 s each on 16 vCPUs (AMD EPYC, Intel Xeon)."]}